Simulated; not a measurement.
{"formula": "Cs2Al2GeSi", "space_group": "P4mm", "property": "band gap", "method": {"name": "HSE06, without phonons or spin–orbit coupling", "program": "dft", "known_error": "In our tests HSE06 closed several narrow gaps, of up to 0.3 eV, and an optical one of 0.75 eV. A zero can also be false where the real crystal has a lower symmetry."}, "structure": {"cell": {"a": 4.336, "c": 9.414}, "sites": [["Cs", "1a", 0, 0, 0], ["Cs", "1b", 0.5, 0.5, 0.3113], ["Al", "2c", 0.5, 0, 0.6572], ["Ge", "1a", 0, 0, 0.4986], ["Si", "1b", 0.5, 0.5, 0.8092]], "relaxed_in": "r²SCAN", "starting_structure": "a calculated one from the Open Quantum Materials Database"}, "values": {"band_gap_eV": 0.0}, "ground_state": {"method": "r²SCAN", "program": "dft", "energy_above_hull_meV_per_atom": 0, "band_gap_eV": 0.0, "magnetic_order": "none"}, "notes_on_the_results": {"notes": ["The valence and conduction bands overlap, by at least 0.36 eV."]}, "run_times": {"this_property": ["HSE06 single point with band energies (6 atoms, 72 k-points, bands at 5 k-points): 15 s on 16 vCPUs (AMD EPYC)."]}}